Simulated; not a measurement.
{"series": "dissociative adsorption, as the site changes (reaction: Si₂H₆(g) → Si₂H₅* + H*; crystal: Ge; face: (001)-2×1; cover of the other sites: none)", "what_changes": "the site", "about": "These values are gathered from the members' own records, and the series may have further members that aren't given here. A pair of members is compared in the methods that have both. The methods disagree on it if two put it in opposite orders, each by more than any stated margin, and it's otherwise too close to tell if one is within that margin. Signs are counted likewise. A percentage is null where the mean size is within the margin. Agreement between methods doesn't show that they're right.", "quantities": [{"quantity": "the barrier from the lowest earlier minimum on the surface to the saddle, in eV", "methods_and_checks": ["Plane-wave PAW DFT on slabs in the DFT code, with no zero-point terms. A learned potential proposed the structures, r²SCAN+rVV10 converged them, and any other method is a single point on those. This sort of step missed our check against measurements. Against 3 measured activation energies of hydrides' and HCl's sticking on Si(001) and Ge(001), with zero-point terms added and the lowest of our mechanisms for each, r²SCAN+rVV10 was off by 0.33 eV on average (98% of their mean size), and too low in each. On the same structures the error was 0.26 eV (77%) in HSE06-D3(BJ), 0.21 eV (62%) in rev-vdW-DF2, 0.19 eV (57%) in RPBE. An apparent activation energy of sticking is only a rough measure of the saddle's energy from the gas. RPBE has no dispersion term, so can put a state that dispersion binds, as it does a large adsorbed molecule, far too high. The methods' agreement is therefore also counted without it."], "members": [{"member": "at neighbouring atoms of two dimers in one row (bare Ge and bare Ge)", "r²SCAN+rVV10": 0.45, "HSE06-D3(BJ)": 0.62, "rev-vdW-DF2": 0.56, "RPBE": 0.5}, {"member": "at the two atoms of one dimer (bare Ge and bare Ge)", "r²SCAN+rVV10": 0.49, "HSE06-D3(BJ)": 0.63, "rev-vdW-DF2": 0.57, "RPBE": 0.33}], "agreement": {"margin": 0.03, "all methods but RPBE": {"on_each_member's_sign": {"agree": 2, "disagree": 0}, "on_each_pair's_order": {"agree": 0, "disagree": 0, "too_close_to_tell": 1}}, "all methods": {"on_each_member's_sign": {"agree": 2, "disagree": 0}, "on_each_pair's_order": {"agree": 0, "disagree": 1}}, "HSE06-D3(BJ) against r²SCAN+rVV10": {"on_each_member's_sign": {"agree": 2, "disagree": 0}, "on_each_pair's_order": {"agree": 0, "disagree": 0, "too_close_to_tell": 1}, "mean_difference": 0.155, "mean_absolute_difference_as_percent_of_the_mean_size": 33.0, "mean_absolute_difference_in_changes_between_members_as_percent_of_their_mean_size": 75.0}, "rev-vdW-DF2 against r²SCAN+rVV10": {"on_each_member's_sign": {"agree": 2, "disagree": 0}, "on_each_pair's_order": {"agree": 0, "disagree": 0, "too_close_to_tell": 1}, "mean_difference": 0.095, "mean_absolute_difference_as_percent_of_the_mean_size": 20.2, "mean_absolute_difference_in_changes_between_members_as_percent_of_their_mean_size": 75.0}, "RPBE against r²SCAN+rVV10": {"on_each_member's_sign": {"agree": 2, "disagree": 0}, "on_each_pair's_order": {"agree": 0, "disagree": 1}, "mean_difference": -0.055, "mean_absolute_difference_as_percent_of_the_mean_size": 22.3, "mean_absolute_difference_in_changes_between_members_as_percent_of_their_mean_size": 525.0}}}, {"quantity": "the largest rise on the whole way from the reactants to the products, any desorption included, in eV", "methods_and_checks": ["Plane-wave PAW DFT on slabs in the DFT code, with no zero-point terms. A learned potential proposed the structures, r²SCAN+rVV10 converged them, and any other method is a single point on those. This sort of step missed our check against measurements. Against 3 measured activation energies of hydrides' and HCl's sticking on Si(001) and Ge(001), with zero-point terms added and the lowest of our mechanisms for each, r²SCAN+rVV10 was off by 0.33 eV on average (98% of their mean size), and too low in each. On the same structures the error was 0.26 eV (77%) in HSE06-D3(BJ), 0.21 eV (62%) in rev-vdW-DF2, 0.19 eV (57%) in RPBE. An apparent activation energy of sticking is only a rough measure of the saddle's energy from the gas. RPBE has no dispersion term, so can put a state that dispersion binds, as it does a large adsorbed molecule, far too high. The methods' agreement is therefore also counted without it."], "members": [{"member": "at neighbouring atoms of two dimers in one row (bare Ge and bare Ge)", "r²SCAN+rVV10": 0.45, "HSE06-D3(BJ)": 0.62, "rev-vdW-DF2": 0.56, "RPBE": 0.75}, {"member": "at the two atoms of one dimer (bare Ge and bare Ge)", "r²SCAN+rVV10": 0.49, "HSE06-D3(BJ)": 0.63, "rev-vdW-DF2": 0.57, "RPBE": 0.72}], "agreement": {"margin": 0.03, "all methods but RPBE": {"on_each_member's_sign": {"agree": 2, "disagree": 0}, "on_each_pair's_order": {"agree": 0, "disagree": 0, "too_close_to_tell": 1}}, "all methods": {"on_each_member's_sign": {"agree": 2, "disagree": 0}, "on_each_pair's_order": {"agree": 0, "disagree": 0, "too_close_to_tell": 1}}, "HSE06-D3(BJ) against r²SCAN+rVV10": {"on_each_member's_sign": {"agree": 2, "disagree": 0}, "on_each_pair's_order": {"agree": 0, "disagree": 0, "too_close_to_tell": 1}, "mean_difference": 0.155, "mean_absolute_difference_as_percent_of_the_mean_size": 33.0, "mean_absolute_difference_in_changes_between_members_as_percent_of_their_mean_size": 75.0}, "rev-vdW-DF2 against r²SCAN+rVV10": {"on_each_member's_sign": {"agree": 2, "disagree": 0}, "on_each_pair's_order": {"agree": 0, "disagree": 0, "too_close_to_tell": 1}, "mean_difference": 0.095, "mean_absolute_difference_as_percent_of_the_mean_size": 20.2, "mean_absolute_difference_in_changes_between_members_as_percent_of_their_mean_size": 75.0}, "RPBE against r²SCAN+rVV10": {"on_each_member's_sign": {"agree": 2, "disagree": 0}, "on_each_pair's_order": {"agree": 0, "disagree": 0, "too_close_to_tell": 1}, "mean_difference": 0.265, "mean_absolute_difference_as_percent_of_the_mean_size": 56.4, "mean_absolute_difference_in_changes_between_members_as_percent_of_their_mean_size": 175.0}}}, {"quantity": "the saddle's energy from the gas, in eV", "methods_and_checks": ["Plane-wave PAW DFT on slabs in the DFT code, with no zero-point terms. A learned potential proposed the structures, r²SCAN+rVV10 converged them, and any other method is a single point on those. This sort of step missed our check against measurements. Against 3 measured activation energies of hydrides' and HCl's sticking on Si(001) and Ge(001), with zero-point terms added and the lowest of our mechanisms for each, r²SCAN+rVV10 was off by 0.33 eV on average (98% of their mean size), and too low in each. On the same structures the error was 0.26 eV (77%) in HSE06-D3(BJ), 0.21 eV (62%) in rev-vdW-DF2, 0.19 eV (57%) in RPBE. An apparent activation energy of sticking is only a rough measure of the saddle's energy from the gas. RPBE has no dispersion term, so can put a state that dispersion binds, as it does a large adsorbed molecule, far too high. The methods' agreement is therefore also counted without it."], "members": [{"member": "at neighbouring atoms of two dimers in one row (bare Ge and bare Ge)", "r²SCAN+rVV10": -0.1, "HSE06-D3(BJ)": -0.11, "rev-vdW-DF2": 0.09, "RPBE": 0.75}, {"member": "at the two atoms of one dimer (bare Ge and bare Ge)", "r²SCAN+rVV10": -0.06, "HSE06-D3(BJ)": -0.13, "rev-vdW-DF2": 0.14, "RPBE": 0.72}], "agreement": {"margin": 0.03, "all methods but RPBE": {"on_each_member's_sign": {"agree": 0, "disagree": 2}, "on_each_pair's_order": {"agree": 0, "disagree": 0, "too_close_to_tell": 1}}, "all methods": {"on_each_member's_sign": {"agree": 0, "disagree": 2}, "on_each_pair's_order": {"agree": 0, "disagree": 0, "too_close_to_tell": 1}}, "HSE06-D3(BJ) against r²SCAN+rVV10": {"on_each_member's_sign": {"agree": 2, "disagree": 0}, "on_each_pair's_order": {"agree": 0, "disagree": 0, "too_close_to_tell": 1}, "mean_difference": -0.04, "mean_absolute_difference_as_percent_of_the_mean_size": 50.0, "mean_absolute_difference_in_changes_between_members_as_percent_of_their_mean_size": 150.0}, "rev-vdW-DF2 against r²SCAN+rVV10": {"on_each_member's_sign": {"agree": 0, "disagree": 2}, "on_each_pair's_order": {"agree": 1, "disagree": 0}, "mean_difference": 0.195, "mean_absolute_difference_as_percent_of_the_mean_size": 243.8, "mean_absolute_difference_in_changes_between_members_as_percent_of_their_mean_size": 25.0}, "RPBE against r²SCAN+rVV10": {"on_each_member's_sign": {"agree": 0, "disagree": 2}, "on_each_pair's_order": {"agree": 0, "disagree": 0, "too_close_to_tell": 1}, "mean_difference": 0.815, "mean_absolute_difference_as_percent_of_the_mean_size": 1018.8, "mean_absolute_difference_in_changes_between_members_as_percent_of_their_mean_size": 175.0}}}, {"quantity": "the adsorption energy, in eV", "methods_and_checks": ["Plane-wave PAW DFT on slabs in the DFT code, with no zero-point terms. A learned potential proposed the structures, r²SCAN+rVV10 converged them, and any other method is a single point on those. This sort of step missed our check against measurements. Against 3 measured activation energies of hydrides' and HCl's sticking on Si(001) and Ge(001), with zero-point terms added and the lowest of our mechanisms for each, r²SCAN+rVV10 was off by 0.33 eV on average (98% of their mean size), and too low in each. On the same structures the error was 0.26 eV (77%) in HSE06-D3(BJ), 0.21 eV (62%) in rev-vdW-DF2, 0.19 eV (57%) in RPBE. An apparent activation energy of sticking is only a rough measure of the saddle's energy from the gas. RPBE has no dispersion term, so can put a state that dispersion binds, as it does a large adsorbed molecule, far too high. The methods' agreement is therefore also counted without it."], "members": [{"member": "at neighbouring atoms of two dimers in one row (bare Ge and bare Ge)", "r²SCAN+rVV10": -0.55, "HSE06-D3(BJ)": -0.73, "rev-vdW-DF2": -0.47, "RPBE": 0.24}, {"member": "at the two atoms of one dimer (bare Ge and bare Ge)", "r²SCAN+rVV10": -0.54, "HSE06-D3(BJ)": -0.75, "rev-vdW-DF2": -0.43, "RPBE": 0.39}], "agreement": {"margin": 0.03, "all methods but RPBE": {"on_each_member's_sign": {"agree": 2, "disagree": 0}, "on_each_pair's_order": {"agree": 0, "disagree": 0, "too_close_to_tell": 1}}, "all methods": {"on_each_member's_sign": {"agree": 0, "disagree": 2}, "on_each_pair's_order": {"agree": 0, "disagree": 0, "too_close_to_tell": 1}}, "HSE06-D3(BJ) against r²SCAN+rVV10": {"on_each_member's_sign": {"agree": 2, "disagree": 0}, "on_each_pair's_order": {"agree": 0, "disagree": 0, "too_close_to_tell": 1}, "mean_difference": -0.195, "mean_absolute_difference_as_percent_of_the_mean_size": 35.8, "mean_absolute_difference_in_changes_between_members_as_percent_of_their_mean_size": null}, "rev-vdW-DF2 against r²SCAN+rVV10": {"on_each_member's_sign": {"agree": 2, "disagree": 0}, "on_each_pair's_order": {"agree": 0, "disagree": 0, "too_close_to_tell": 1}, "mean_difference": 0.095, "mean_absolute_difference_as_percent_of_the_mean_size": 17.4, "mean_absolute_difference_in_changes_between_members_as_percent_of_their_mean_size": null}, "RPBE against r²SCAN+rVV10": {"on_each_member's_sign": {"agree": 0, "disagree": 2}, "on_each_pair's_order": {"agree": 0, "disagree": 0, "too_close_to_tell": 1}, "mean_difference": 0.86, "mean_absolute_difference_as_percent_of_the_mean_size": 157.8, "mean_absolute_difference_in_changes_between_members_as_percent_of_their_mean_size": null}}}, {"quantity": "the reaction energy, in eV", "methods_and_checks": ["Plane-wave PAW DFT on slabs in the DFT code, with no zero-point terms. A learned potential proposed the structures, r²SCAN+rVV10 converged them, and any other method is a single point on those. This sort of step missed our check against measurements. Against 3 measured activation energies of hydrides' and HCl's sticking on Si(001) and Ge(001), with zero-point terms added and the lowest of our mechanisms for each, r²SCAN+rVV10 was off by 0.33 eV on average (98% of their mean size), and too low in each. On the same structures the error was 0.26 eV (77%) in HSE06-D3(BJ), 0.21 eV (62%) in rev-vdW-DF2, 0.19 eV (57%) in RPBE. An apparent activation energy of sticking is only a rough measure of the saddle's energy from the gas. RPBE has no dispersion term, so can put a state that dispersion binds, as it does a large adsorbed molecule, far too high. The methods' agreement is therefore also counted without it."], "members": [{"member": "at neighbouring atoms of two dimers in one row (bare Ge and bare Ge)", "r²SCAN+rVV10": -1.59, "HSE06-D3(BJ)": -1.72, "rev-vdW-DF2": -1.24, "RPBE": -0.59}, {"member": "at the two atoms of one dimer (bare Ge and bare Ge)", "r²SCAN+rVV10": -1.79, "HSE06-D3(BJ)": -1.95, "rev-vdW-DF2": -1.41, "RPBE": -0.78}], "agreement": {"margin": 0.03, "all methods but RPBE": {"on_each_member's_sign": {"agree": 2, "disagree": 0}, "on_each_pair's_order": {"agree": 1, "disagree": 0}}, "all methods": {"on_each_member's_sign": {"agree": 2, "disagree": 0}, "on_each_pair's_order": {"agree": 1, "disagree": 0}}, "HSE06-D3(BJ) against r²SCAN+rVV10": {"on_each_member's_sign": {"agree": 2, "disagree": 0}, "on_each_pair's_order": {"agree": 1, "disagree": 0}, "mean_difference": -0.145, "mean_absolute_difference_as_percent_of_the_mean_size": 8.6, "mean_absolute_difference_in_changes_between_members_as_percent_of_their_mean_size": 15.0}, "rev-vdW-DF2 against r²SCAN+rVV10": {"on_each_member's_sign": {"agree": 2, "disagree": 0}, "on_each_pair's_order": {"agree": 1, "disagree": 0}, "mean_difference": 0.365, "mean_absolute_difference_as_percent_of_the_mean_size": 21.6, "mean_absolute_difference_in_changes_between_members_as_percent_of_their_mean_size": 15.0}, "RPBE against r²SCAN+rVV10": {"on_each_member's_sign": {"agree": 2, "disagree": 0}, "on_each_pair's_order": {"agree": 1, "disagree": 0}, "mean_difference": 1.0, "mean_absolute_difference_as_percent_of_the_mean_size": 59.5, "mean_absolute_difference_in_changes_between_members_as_percent_of_their_mean_size": 5.0}}}]}